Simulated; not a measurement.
{"formula": "CaMg2Ru", "space_group": "Cmcm", "property": "orbital make-up of the electronic states", "method": {"name": "r²SCAN, with Löwdin's projections of the states", "program": "our DFT code", "known_error": "In our tests on 61 crystals, our DFT code and VASP agreed within 0.05 eV on a centre and 1 point on a share nine times in ten, but another choice of orbitals often changes a share by 10 to 60% of itself, and typically moves a centre by 0.1 eV, or by 0.3 for an early metal's d and 0.7 for a metal's p."}, "notes": ["Our DFT code projects the states on free atoms' orbitals, made orthogonal by Löwdin's method, and our own script averages over energy, so counts and shares are approximate.", "A shell's centre is the mean energy of the middle 80% of its filled states, over all its element's atoms, and its marks are the means around their 10% and 90% points. Its count includes its share of the bonds, so a formally empty shell has one too.", "Energies are from the Fermi level, and states are counted down to −12 eV. A shell may have gaps between its marks, so its centre is a mean and needn't be a level. Weight in a distant band can pull a mark far out, and the centre too.", "Densities of states are of both spins, and are converged to about 5%, except beside narrow peaks and in dips. Those at the Fermi level are averaged over about 0.1 eV, so beside a steep edge they take in its tail.", "The empty d shell of Ca is projected on for the shares, and not for the counts.", "The d shell of Ca is wide enough to take in part of the neighbours' states, so its weight at the Fermi level can be too high."], "caution": "Some of these results are doubtful; see the notes after them.", "values": {"filled_shells": {"Ru 4d": {"electrons_per_atom": 8.4, "centre_eV": -1.25, "lower_mark_eV": -2.3, "upper_mark_eV": -0.6}}, "states_at_the_fermi_level_per_eV_per_atom": 0.44, "mean_states_per_eV_per_atom_in_ranges_from_the_fermi_level": {"−1.5 to 0 eV": 1.22, "−0.3 to 0 eV": 0.42, "0 to 0.3 eV": 0.53, "0 to 1.5 eV": 0.54}, "shares_at_the_fermi_level_percent": {"Ru 4d": 41, "Ca 3d": 15, "the rest": 44}, "states_at_the_fermi_level_per_eV_per_atom_of_its_element": {"Ca 3d": 0.26, "Ru 4d": 0.72}}, "structure": {"cell": {"a": 4.259, "b": 10.268, "c": 8.083}, "sites": [["Ca", "4c", 0, 0.0554, 0.25], ["Mg", "8f", 0, 0.3373, 0.0629], ["Ru", "4c", 0, 0.7647, 0.25]], "relaxed_in": "r²SCAN", "starting_structure": "a calculated one from the Alexandria database"}, "ground_state": {"method": "r²SCAN", "program": "our DFT code", "energy_above_hull_meV_per_atom": 135, "magnetic_order": "none"}, "notes_on_the_results": {"notes": ["Within 1.5 eV of the Fermi level the density of states, per eV and atom and averaged over about 0.1 eV, is highest (2.28) at −1.00 eV. It stays above half of that from −1.43 to −0.68 eV. Within 1.5 eV of the Fermi level it is lowest (0.41) at +0.55 eV.", "The rest of the states lies in shells that aren't named, such as most elements' outer s, or in no orbital, as between the atoms. At the Fermi level it is so large that the named shells are a poor description. Most metals' empty p shells aren't projected on, so their neighbours' counts and shares take in part of that weight."]}, "run_times": {"this_property": ["Our DFT code, r²SCAN single point with density of states, 2 runs (8 atoms, 405 k-points, 2,312-point k-mesh for the density of states): 29 to 35 s each on 16 vCPUs (Intel Xeon).", "Of these, the runs added for the analysis of the shells (methods run: r²SCAN) used 7.7 vCPU-minutes.", "Of these, the runs added for the analysis of the Fermi level (methods run: r²SCAN) used 9.3 vCPU-minutes.", "A calculation may also rest on runs that weren't added for it."]}}